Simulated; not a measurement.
{"formula": "Ti3VC4", "space_group": "Cmmm", "property": "electron–phonon coupling and superconductivity", "method": {"name": "Harmonic phonons and their coupling to the electrons by linear response in r²SCAN, without spin–orbit coupling, and then the isotropic Eliashberg equations, with an assumed μ* of 0.13, the conventional value (arXiv:cond-mat/9604124), which we take at the phonons' root mean square energy", "program": "dft", "known_error": "In our tests on 39 superconductors it gave 0.3 to 5.5 times the measured transition temperature, and typically 1.3 times, on 20 its λ was typically 1.5 times the value inferred from experiment, and a few metals that hardly superconduct, or don't, got transitions of up to 12 K."}, "notes": ["The mesh of phonons stands for a supercell 12 Å wide. The electrons' smearing of 0.4 eV, with which the phonons were calculated, can hide a weak charge-density wave. For the sums over the Fermi surface, the phonons and their coupling were interpolated onto a much denser mesh.", "Our own script gets the gap at 0 K, which is Δ and not 2Δ, from the isotropic transition by Mitrović's fit, the coherence length from that gap, and the penetration depth from λ and the plasma energy, as means over directions for a crystal without defects."], "caution": "Some of these results are doubtful; see the notes after them.", "values": {"electron_phonon_coupling_lambda": 0.5, "lambda_by_the_element_that_moves": {"Ti": 0.18, "V": 0.15, "C": 0.17}, "three_lowest_branches_share_of_lambda_percent": 38, "most_strongly_coupled_share_of_the_zone_that_gives_half_of_lambda_percent": 39, "superconducting_temperature_K": 2.7, "superconducting_temperature_at_other_mu_star_K": {"0.10": 4.7, "0.16": 1.4}, "superconducting_temperature_anisotropic_K": 3.4, "superconducting_temperature_by_mcmillans_formula_K": 3.2, "superconducting_temperature_by_allen_and_dynes_formula_K": 3.3, "superconducting_gap_meV": 0.41, "gap_spread_percent": 88, "london_penetration_depth_nm": 52, "coherence_length_nm": 180, "sommerfeld_coefficient_with_phonon_enhancement_mJ_per_K2_per_mol_of_formula_units": 8.2, "states_of_both_spins_at_fermi_level_per_eV_per_atom": 0.29, "plasma_energy_eV": 4.7, "root_mean_square_fermi_speed_1e6_m_per_s": 0.53, "coupling_weighted_logarithmic_mean_phonon_energy_meV": 37, "coupling_weighted_root_mean_square_phonon_energy_meV": 49, "lambda_times_mean_square_phonon_energy_meV2": 1200, "phonon_energy_below_which_half_of_lambda_lies_meV": 34, "highest_phonon_energy_meV": 95}, "structure": {"cell": {"a": 6.057, "b": 8.547, "c": 3.025}, "sites": [["Ti", "2a", 0, 0, 0], ["Ti", "4f", 0.25, 0.25, 0.5], ["V", "2b", 0.5, 0, 0], ["C", "4h", 0.2564, 0, 0.5], ["C", "4i", 0, 0.2533, 0]], "relaxed_in": "r²SCAN", "starting_structure": "a calculated one from the Alexandria database"}, "ground_state": {"method": "r²SCAN", "program": "dft", "energy_above_hull_meV_per_atom": 14, "magnetic_order": "none"}, "notes_on_the_results": {"notes": ["The anisotropic transition temperature is from equations that let the gap vary over the Fermi surface, and follow the density of states away from the Fermi level. At a quarter of that temperature, the middle 90% of the states at the Fermi level have gaps of 0.30 to 0.70 meV, a spread of 88% of their mean.", "With an eighth of the points on the mesh for the Fermi surface, λ comes out 1% lower, and the transition 0.2 K lower. The full mesh's density of states is within 3% of the converged one. The phonons' own mesh wasn't refined."]}, "run_times": {"this_property": ["r²SCAN single point, 2 runs (8 atoms): 4 s (120 k-points) and 15 s (1,024 k-points) on 4 vCPUs.", "r²SCAN relaxation (8 atoms, 432 k-points, 4 steps): 11 s on 4 vCPUs (Intel Xeon 6975P-C).", "r²SCAN DFPT electron–phonon coupling with its ground state, Boltzmann resistivity and Eliashberg equations (8 atoms, 432 k-points, 16-point q-mesh, 5,488-point fine k- and q-mesh): 13 min on 60 vCPUs (Intel Xeon).", "Together these used 13 vCPU-hours."]}}